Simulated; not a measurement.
{"formula": "RbZnP3O9", "space_group": "R32", "property": "Pockels effect", "method": {"name": "r²SCAN perturbation theory for χ⁽²⁾, the Raman tensors, the Born charges and the vibrations at Γ, in a clamped cell at 0 K and at low optical frequency", "program": "The DFT code, with our own scripts for combining those by Veithen, Gonze and Ghosez's formula", "known_error": "In our tests of χ⁽²⁾, from which the electrons' part follows, on 17 crystals with gaps over 1.5 eV in r²SCAN, a main entry was typically 15% from the one measured with infrared light and at worst 3 times it, in NaNO₂, and small entries were far rougher."}, "notes": ["The electrons' response keeps r²SCAN's own gap, which is about 5.7 eV on its k-mesh, though a mesh can miss the band edges. The electrons' part of r doesn't rest on the vibrations, and is given for its own best directions.", "r²SCAN can make the gap of an oxide of Zn far too narrow and the electrons' response too large, as in our tests it made ZnO's d₃₃ three times what Zu et al. (arXiv:2304.14532) measured.", "The remaining notes are on the crystal's structure and ground state.", "The gap in r²SCAN is typically 20 to 30% too narrow, by our tests."], "structure": {"cell": {"a": 10.273, "c": 7.351}, "sites": [["Rb", "3a", 0, 0, 0], ["Zn", "3b", 0, 0, 0.5], ["P", "9d", 0.4298, 0, 0], ["O", "9e", 0.3422, 0, 0.5], ["O", "18f", 0.0921, 0.9033, 0.3342]], "relaxed_in": "r²SCAN", "starting_structure": "a calculated one from the Materials Cloud three-dimensional crystals database, as copied in the data set Massive Atomic Diversity"}, "values": {"largest_r_pm_per_V": null, "largest_n3r_pm_per_V": null, "largest_n3r_over_the_permittivity_along_the_field_pm_per_V": null, "largest_electrons_part_pm_per_V": 0.32, "refractive_indices_for_light_polarised": {"across c": 1.501, "along c": 1.514}}, "ground_state": {"method": "r²SCAN", "program": "dft", "energy_above_hull_meV_per_atom": 8, "magnetic_order": "none"}, "notes_on_the_results": {"notes": ["No r is given. A vibration at Γ is imaginary, at 81i cm⁻¹, so in r²SCAN the crystal would distort, unless zero-point motion or heat holds it. The ions' response is given only at a minimum. That vibration's kinetic energy is 91% O. Moving the atoms along the vibration at 81i cm⁻¹ would lower the space group to R3.", "The remaining notes are on the crystal's structure and ground state.", "The crystal lies 8 meV per atom above another structure of this formula, one from OQMD in space group R3."]}, "run_times": {"this_property": ["r²SCAN DFPT Raman tensors and χ⁽²⁾ with their ground state (14 atoms, 3×3×3 k-mesh, further k-points of its own for the field's response): 28 s on 16 vCPUs (AMD EPYC).", "r²SCAN DFPT Γ-point phonons, permittivity and Born charges with their ground state (14 atoms, 54 k-points, further k-points of its own for the field's response): 28 s on 16 vCPUs (AMD EPYC).", "Together these used 15 vCPU-minutes."]}}